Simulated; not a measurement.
{"formula": "RuSe2Br6", "space_group": "C2/m", "property": "spin–orbit splittings at the band edges", "method": {"name": "r²SCAN with spin–orbit coupling", "program": "dft", "known_error": "In our tests on 11 semiconductors with no atom heavier than tellurium, r²SCAN's split-off energies were typically 5% under the measured ones (in Carrier and Wei, arXiv:cond-mat/0403409), while its gaps are usually too narrow, and its spin splittings have had only one test against measurement (Sakano et al., arXiv:1205.3005)."}, "notes": ["The bands, and so the gap, were made self-consistent with spin–orbit coupling, with no atom moved.", "The crystal has an inversion, which with time reversal keeps every level twofold, so no band's spins are split.", "Coordinates of k are in the reciprocal axes of the conventional cell.", "The remaining notes are on the crystal's structure and ground state.", "The gap of a halide in r²SCAN+rVV10 is typically 25 to 35% too narrow, by our tests."], "values": {"r²SCAN_gap_without_the_coupling_eV": 1.14, "r²SCAN_gap_with_the_coupling_eV": 1.13, "valence_top_at": "zone-boundary point k = (0, 1, 0.5)", "conduction_bottom_at": "zone-boundary point k = (0, 0, 0.5)", "valence_spin_splitting_meV": 0, "valence_spin_splitting_coefficient_α_eV_Å": 0, "conduction_spin_splitting_meV": 0, "conduction_spin_splitting_coefficient_α_eV_Å": 0}, "structure": {"cell": {"a": 10.282, "b": 12.911, "c": 3.863, "beta": 95.01}, "sites": [["Ru", "2a", 0, 0, 0], ["Se", "4i", 0.2306, 0, 0.9485], ["Br", "4h", 0, 0.1307, 0.5], ["Br", "8j", 0.1644, 0.3588, 0.755]], "relaxed_in": "r²SCAN+rVV10", "starting_structure": "a calculated one from the Alexandria database"}, "ground_state": {"method": "r²SCAN+rVV10", "program": "dft", "energy_above_hull_meV_per_atom": 47, "magnetic_order": "none"}, "notes_on_the_results": {"notes": ["Without the coupling, neither edge is a threefold level that lies clear of the other bands, so no split-off energy is given.", "The remaining notes are on the crystal's structure and ground state.", "The crystal's relaxation began in space group P-1 with 9 atoms in the primitive cell, and ended within 0.03 Å of the higher symmetry of space group C2/m."]}, "run_times": {"this_property": ["r²SCAN single point (9 atoms, 48 k-points): 13 s on 4 vCPUs (Intel Xeon).", "r²SCAN single point (9 atoms, 160 k-points): 11 s on 16 vCPUs (Intel Xeon).", "r²SCAN single point with band energies (9 atoms, 48 k-points, bands at 142 k-points): 10 s on 16 vCPUs (Intel Xeon).", "r²SCAN single point with band energies, 2 runs (9 atoms, 48 k-points): 20 s (bands at 66 k-points) and 22 s (bands at 45 k-points) on 4 vCPUs (Intel Xeon).", "r²SCAN+SOC single point with band energies (9 atoms, 48 k-points, with a search for the band edges over many further k-points): 12 s on 16 vCPUs (Intel Xeon).", "Together these used 12 vCPU-minutes."]}}